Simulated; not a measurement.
{"formula": "Sr2YF8", "space_group": "P-1", "property": "refractive index and optical absorption", "method": {"name": "r²SCAN by independent particles, moved to HSE06's gap, without excitons, local fields, phonons or spin–orbit coupling", "program": "dft", "known_error": "We have no test on magnets, and in our tests on 54 other crystals with direct gaps over 1.2 eV, it missed the refractive index measured below the gap by 3% on average."}, "notes": ["The onsets share the error of HSE06's gap. We have no test on such magnets, and in our tests on 44 magnetic insulators of 3d metals HSE06 missed the measured gap by 0.7 eV on average.", "The remaining notes are on the crystal's structure and ground state.", "Where the moments lie on non-metals, the gap in r²SCAN can be far narrower than a hybrid functional's.", "r²SCAN can choose the wrong magnetic order, or give one to a crystal that really has none."], "caution": "Some of these results are doubtful; see the notes after them.", "values": {"refractive_index_at_long_wavelengths": 1.61, "electronic_permittivity": 2.59, "refractive_index_at_589_nm": 1.7, "refractive_index_at_589_nm_by_polarisation": {"at 34° from b": 1.55, "at 56° from b": 1.57, "at 35° from c": 1.94}, "birefringence_at_long_wavelengths": 0.256, "birefringence_at_589_nm": 0.397, "abbe_number": null, "onset_of_direct_absorption_at_1_per_μm_eV": 2.44, "onset_above_band_gap_eV": 0.01, "onset_of_direct_absorption_at_10_per_μm_eV": 3.0, "direct_absorption_at_589_nm_per_μm": 0, "efficiency_of_an_ideal_solar_cell_0.5_μm_thick_by_direct_absorption_percent": 12.7}, "structure": {"cell": {"a": 6.807, "b": 6.942, "c": 7.457, "alpha": 64.7, "beta": 82.29, "gamma": 71.5}, "sites": [["Sr", "2i", 0.0058, 0.6349, 0.6804], ["Sr", "2i", 0.4777, 0.7851, 0.3529], ["Y", "1a", 0, 0, 0], ["Y", "1e", 0.5, 0.5, 0], ["F", "2i", 0.0724, 0.9862, 0.2873], ["F", "2i", 0.1445, 0.6145, 0.0004], ["F", "2i", 0.1812, 0.2294, 0.814], ["F", "2i", 0.2234, 0.5234, 0.4263], ["F", "2i", 0.2986, 0.0649, 0.5147], ["F", "2i", 0.3633, 0.8211, 0.0409], ["F", "2i", 0.3734, 0.2035, 0.2293], ["F", "2i", 0.3848, 0.5773, 0.7049]], "relaxed_in": "r²SCAN", "starting_structure": "a calculated one from the Alexandria database"}, "ground_state": {"method": "r²SCAN", "program": "dft", "energy_above_hull_meV_per_atom": 79, "magnetic_order": "antiferromagnetic", "kind_of_order_is_decided_in_this_method": false}, "notes_on_the_results": {"notes": ["Every transition is moved up by 1.67 eV, which makes the least direct gap 2.43 eV, as in HSE06. That is also its band gap.", "The transition across r²SCAN's least direct gap is forbidden or nearly so: its Kane energy 2|p|²/m is under 0.01 eV. No transition at that point up to 3.0 eV higher has a mean Kane energy of 1 eV.", "Some polarisation reaches 1 per μm at 2.43 eV, and at 2.51 eV all of them do, a spread of 0.08 eV. The first polarisation lies at 57° from c and the last at 26° from a, 83° apart.", "Up to 9 eV, the mean ε₂, smoothed by 0.1 eV, has peaks of 0.57 at 2.6 eV, 1.7 at 3.4 eV, 0.73 at 4.3 eV and 1.2 at 5.8 eV.", "The mean index rises by 0.1156 from 656 to 486 nm, for an Abbe number of 6.0, which doesn't count, since the crystal absorbs at or near those wavelengths.", "Sunlight (AM1.5G) offers 7.1 mA/cm² above the band gap of 2.43 eV, of which a film 500 nm thick on a mirror, with no reflection at its front, absorbs 6.5. With only the radiative loss of a perfect absorber with that gap, a film's efficiency would be 12.7%. That is as uncertain as the absorption near the edge.", "The shift exceeds the gap that it corrects, so the strength of the absorption near the edge is uncertain. Where that absorption is strong, the index is uncertain too, even at long wavelengths. In a magnet one shift for all transitions is crude, and those within an ion's own shell, which colour many such crystals, are missing.", "The remaining notes are on the crystal's structure and ground state.", "The crystal's relaxation began in space group C2/m with 11 atoms in the primitive cell, and didn't keep that symmetry.", "Against the structure on which the magnetic orders were first compared, the lowest one's relaxation strains the crystal by up to 4.1% and shifts atoms by up to 0.37 Å."]}, "run_times": {"this_property": ["HSE06 single point with band energies (44 atoms, 12 k-points, bands at 7 k-points, spin-polarised): 80 s on 32 vCPUs (AMD EPYC).", "r²SCAN single point with independent-particle optics (44 atoms, 144 k-points, 364 bands, k·p interpolation between the k-points, spin-polarised): 10 min on 16 vCPUs (AMD EPYC).", "r²SCAN single point with independent-particle optics (44 atoms, 144 k-points, 1 k-point for the optics, 116 empty bands, spin-polarised): 6.4 min on 16 vCPUs (AMD EPYC).", "Together these used 5.1 vCPU-hours."]}}